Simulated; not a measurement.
{"property": "core-level binding energies and their shifts (XPS)", "surface": "α-cristobalite SiO₂(101) with 4.9 single silanols per nm²", "species": "Ir(MeCp)(chd) ((1,3-cyclohexadiene)(methylcyclopentadienyl)iridium), adsorbed whole. No atom of it is within bonding distance of the surface, and it has no ordinary hydrogen bond.", "structure_from": "r²SCAN+rVV10 in our DFT code relaxed it, after a search with a learned potential. It's the lowest structure found in which the adsorbate stays whole, and its reactions, which may lead lower, weren't searched for. In that functional it lies at -0.92 eV from the clean slab and the free adsorbate.", "series": ["Core levels after adsorption of Ir(MeCp)(chd) on the metals, nitrides and oxides that meet in selective deposition, changing the surface"], "slab": "The slab was cut from the bulk crystal, with two sheets of tetrahedra. Its lowest layers are held at the bulk's places, and their cut bonds are capped with H. Its top was annealed with the learned potential PET-MAD-S 1.6, and r²SCAN+rVV10 then chose among several forms. Here its cell has 64 O, 32 Si, 31 H, Ir and 12 C in all, on 1.63 nm², which makes 0.61 of the added species per nm².", "definition": "A binding energy is the energy that takes one electron out of that atom's core shell, with the other electrons relaxed and the nuclei held, as in the main line of an X-ray photoelectron spectrum (XPS). It counts from the clean face's vacuum level, with the substrate's own lines held where they are on the clean face, as spectra are aligned in practice. A measured spectrum counts from the sample's Fermi level, and so lies several eV lower, so it's the distances between the lines here, the substrate's included, that compare with one. A shift is this line less the other, so that a positive one is a higher binding energy. Its initial-state part is the change in the depth of the shell's Kohn–Sham level without a hole, and its final-state part is the rest, which is negative where the hole is better screened. Satellites, multiplets and vibrations are left out.", "method": "Plane-wave PAW DFT in VASP 6.6.1, in r²SCAN, HSE06 and PBEsol, all on that one structure, with a cutoff of 450 eV, real-space projectors, Gaussian smearing of 0.05 eV, the Γ point, and the Coulomb kernel cut off across the vacuum. The PAW files are O, Si_GW, H, Ir and C. Each energy is the difference of two self-consistent total energies, with and without the hole (ΔSCF). The hole is spherical and has no spin, and the rest of the core is frozen. The runs have no spin. The electron leaves the slab. Our own classical correction turns the thin slab, with a hole in every cell, into a thick solid with one hole. It treats the hole as a charge in a layered dielectric (after Komsa and Pasquarello, Phys. Rev. Lett. 110, 095505, 2013), whose permittivity is the slab's own answer to a field in r²SCAN. With a hole the bands' fillings are held, with few or no empty bands, so VASP's warnings of too few bands and of their order are expected. The energy is minimised until a step gains under 3 meV, or for at most 16 steps (twice, if those still gain over 30), in PBEsol from the ground state's orbitals, and then in each other functional from the last one's. That aims at the state which grows out of the ground state, though where the hole pulls an empty level down, electrons can drift into it. Charges are Bader's, from critic2, and count the hole's own. They're only a rough guide to a shift, since a hole makes its atom's basin swell, and the border between two atoms of one element moves easily. So a species' gain of Bader electrons overstates what the hole draws from the slab, most of all where its atom is bonded to the surface. A bond here is a distance within about 0.4 Å of the sum of two covalent radii.", "scale": "The calculation gives only differences, so each functional is made to match one measured line of each element, which no shift depends on: Ir 4f7/2 at 60.8 eV from the Fermi level in iridium (as given by the X-Ray Data Booklet), with HSE06 made to match r²SCAN on Ir(acac)3 gas instead; C 1s at 290.84 eV in CH4 gas (as given by Wang and Chong, 2025); O 1s at 539.9 eV in H2O gas (as given by Ozaki et al., 2016); Si 2p3/2 at 107.1 eV in SiH4 gas (our estimate from the 107.3 eV that Ozaki et al., 2016 give for Si 2p, which we take for the doublet's centre). ", "known_errors": "Our lab check was on OH, water and small molecules on oxides, half of them on TiO₂. r²SCAN missed 14 measured shifts between two lines of one element in one sample by 0.30 eV on average, or 11% of their mean size (HSE06 by 0.31 eV and PBEsol by 0.29 eV), and by 1.1 at most, and had the right sign in 14 of the 14 of 0.2 eV or more. It missed 4 distances between lines of unlike elements by 0.34 eV on average, or 0.16% (HSE06 by 0.26 eV and PBEsol by 0.53 eV), and by 0.5 at most. That met our own marks. It had no case like this one, with such a species on this sort of substrate, so these values' errors may be larger. A transition metal's own line in a compound is less sure: r²SCAN missed 6 measured shifts of Ti, Cr, Fe and Co between gases by 0.45 eV on average, or 18% (HSE06 by 0.30 eV). The scale of Ir is set in a metallic crystal, and carries over to other materials less well. On such scales r²SCAN's binding energies of gases were off from measurements by -0.1 to +0.1 eV for Sn, -1.2 to -0.3 eV for Ti, -1.1 to -0.3 eV for Cr, +0.3 to +0.4 eV for Fe and +0.2 to +0.9 eV for Co (at most 0.3%), and no other element was tested. A distance between such a line and another element's has that error too, and shifts between like compounds should be surer. On the molecules by which we chose the PAW files, r²SCAN's shifts differed on average from those of all-electron PySCF, whose whole core relaxes, by 0.05 eV for C (1%; 10 molecules; 0.03 eV in the final-state part alone), 0.03 eV for O (2%; 8 molecules; 0.05 eV in the final-state part alone) and 0.18 eV for Si (7%; 6 molecules; 0.11 eV in the final-state part alone). No all-electron calculation has tested the frozen core of Ir. In tests on a few insulators and semiconductors, a line moved by 0.03 eV on average and 0.16 at most with the holes twice as far apart, at the same coverage (21 holes, in PBEsol); by 0.03 eV on average and 0.10 at most with a thicker slab (9 holes, in PBEsol); by 0.01 eV on average and 0.08 at most with a finer k-mesh (15 holes, in PBEsol); by 0.03 eV on average and 0.13 at most with a cutoff of 600 eV and exact projectors (9 holes, in r²SCAN). Between our thin slabs of one compound, the distance of the substrate's own lines from each other varies by up to about 0.4 eV (0.7 in SrTiO₃). No shift of a surface species from a free molecule was checked against measurements, and such a one also has the error of the face's vacuum level. The lines are for this coverage, and include the field of the species in the other cells. In three PBEsol tests outside metals, a quarter of the coverage moved a line by 0.14 to 0.37 eV, or 14 to 27% of the species' change to the vacuum level. A line also depends on its structure: bonds 0.02 Å shorter moved one molecule's Hf 4f by 0.22 eV.", "substrate": {"about": "Its own lines are of a hole on one atom near the clean slab's middle, which is only 4 Å under its outermost atoms, moved by their initial-state shifts to the mean of that element's atoms there.", "binding_energy_eV": {"Si 2p3/2": {"r²SCAN": 108.64, "HSE06": 108.69, "PBEsol": 108.4}, "O 1s": {"r²SCAN": 537.97, "HSE06": 537.95, "PBEsol": 537.94}}, "electronic_permittivity_in_the_slab's_middle_in_r²SCAN": 2.2, "change_of_the_vacuum_level_from_the_clean_face's_in_r²SCAN_eV": -0.39}, "lines": [{"line": "Ir 4f7/2", "atom": "Ir1", "which_is": "Ir in Ir(MeCp)(chd) (which has no bond to the surface), bonded to 9 C", "atoms_like_it_with_itself": 1, "bond_lengths_ang": {"C": "2.12 to 2.28"}, "height_over_the_clean_face's_outermost_heavy_atom_ang": 2.4, "binding_energy_eV": {"r²SCAN": 66.78, "HSE06": 66.44, "PBEsol": 66.66}, "shifts": [{"from": "free Ir(MeCp)(chd)'s Ir bonded to 9 C", "eV": {"r²SCAN": 0.12, "HSE06": 0.11, "PBEsol": 0.09}, "initial-state_part_in_r²SCAN_eV": 0.72, "final-state_part_in_r²SCAN_eV": -0.6}], "in_r²SCAN": {"bader_charge_without_and_with_the_hole_e": [0.45, 0.39], "species'_gain_of_bader_electrons_with_the_hole": 0.06, "correction_for_the_hole's_images_already_included_eV": 2.29}}, {"line": "C 1s", "atom": "C2", "which_is": "C in Ir(MeCp)(chd) (which has no bond to the surface), bonded to H, 2 C and Ir", "atoms_like_it_with_itself": 8, "bond_lengths_ang": {"H": [1.08], "C": [1.43, 1.44], "Ir": [2.12]}, "height_over_the_clean_face's_outermost_heavy_atom_ang": 1.0, "binding_energy_eV": {"r²SCAN": 289.92, "HSE06": 289.99, "PBEsol": 290.01}, "shifts": [{"from": "free Ir(MeCp)(chd)'s C bonded to H, 2 C and Ir (the one at 289.96 eV in r²SCAN, 1.43, 1.44 and 2.11 Å from its heavy neighbours)", "eV": {"r²SCAN": -0.03, "HSE06": -0.04, "PBEsol": -0.07}, "initial-state_part_in_r²SCAN_eV": 0.63, "final-state_part_in_r²SCAN_eV": -0.66}], "in_r²SCAN": {"bader_charge_without_and_with_the_hole_e": [-0.11, -1.23], "species'_gain_of_bader_electrons_with_the_hole": 0.06, "range_of_the_like_atoms'_initial-state_shifts_from_this_one_eV": [-0.37, 0.19], "correction_for_the_hole's_images_already_included_eV": 2.25}}, {"line": "C 1s", "atom": "C3", "which_is": "C in Ir(MeCp)(chd) (which has no bond to the surface), bonded to 3 C and Ir", "atoms_like_it_with_itself": 1, "bond_lengths_ang": {"C": [1.43, 1.44, 1.49], "Ir": [2.21]}, "height_over_the_clean_face's_outermost_heavy_atom_ang": 2.5, "binding_energy_eV": {"r²SCAN": 290.33, "HSE06": 290.44, "PBEsol": 290.45}, "shifts": [{"from": "free Ir(MeCp)(chd)'s C bonded to 3 C and Ir", "eV": {"r²SCAN": -0.07, "HSE06": -0.08, "PBEsol": -0.09}, "initial-state_part_in_r²SCAN_eV": 0.5, "final-state_part_in_r²SCAN_eV": -0.57}], "in_r²SCAN": {"bader_charge_without_and_with_the_hole_e": [-0.09, -1.19], "species'_gain_of_bader_electrons_with_the_hole": 0.05, "correction_for_the_hole's_images_already_included_eV": 2.3}}, {"line": "C 1s", "atom": "C4", "which_is": "C in Ir(MeCp)(chd) (which has no bond to the surface), bonded to 3 H and C", "atoms_like_it_with_itself": 1, "bond_lengths_ang": {"H": [1.09, 1.09, 1.09], "C": [1.49]}, "height_over_the_clean_face's_outermost_heavy_atom_ang": 2.1, "binding_energy_eV": {"r²SCAN": 290.32, "HSE06": 290.33, "PBEsol": 290.28}, "shifts": [{"from": "free Ir(MeCp)(chd)'s C bonded to 3 H and C", "eV": {"r²SCAN": -0.29, "HSE06": -0.3, "PBEsol": -0.32}, "initial-state_part_in_r²SCAN_eV": 0.29, "final-state_part_in_r²SCAN_eV": -0.58}], "in_r²SCAN": {"bader_charge_without_and_with_the_hole_e": [0.02, -1.12], "species'_gain_of_bader_electrons_with_the_hole": 0.04, "correction_for_the_hole's_images_already_included_eV": 2.28}}, {"line": "C 1s", "atom": "C5", "which_is": "C in Ir(MeCp)(chd) (which has no bond to the surface), bonded to 2 H and 2 C", "atoms_like_it_with_itself": 2, "bond_lengths_ang": {"H": [1.09, 1.1], "C": [1.52, 1.53]}, "height_over_the_clean_face's_outermost_heavy_atom_ang": 3.6, "binding_energy_eV": {"r²SCAN": 289.98, "HSE06": 289.99, "PBEsol": 290.03}, "shifts": [{"from": "free Ir(MeCp)(chd)'s C bonded to 2 H and 2 C", "eV": {"r²SCAN": 0.14, "HSE06": 0.13, "PBEsol": 0.11}, "initial-state_part_in_r²SCAN_eV": 0.62, "final-state_part_in_r²SCAN_eV": -0.48}], "in_r²SCAN": {"bader_charge_without_and_with_the_hole_e": [0.06, -1.07], "species'_gain_of_bader_electrons_with_the_hole": 0.05, "range_of_the_like_atoms'_initial-state_shifts_from_this_one_eV": [0.0, 0.1], "correction_for_the_hole's_images_already_included_eV": 2.37}}], "agreement_of_the_functionals": {"shifts_whose_sign_they_agree_on": 2, "shifts_whose_sign_they_disagree_on": 0, "other_shifts_within_0.1_eV_of_zero_in_one_or_more": 3, "their_mean_span": "0.03 eV, or 25% of the shifts' mean size"}, "structure": {"about": "In Å, with z along the outward normal. The atoms with lines are numbered, and the rest of the species and the slab's nearest atoms follow.", "cell_ang": [[12.857, 0.0, 0.0], [-2.052, 12.692, 0.0], [0.0, 0.0, 23.0]], "atoms": ["Ir1 0.00 0.00 0.00", "C2 -1.56 -0.35 -1.39", "C3 1.82 -1.25 0.13", "C4 1.91 -2.68 -0.27", "C5 -2.79 -0.05 1.28", "C 1.48 -0.74 1.43", "C 2.16 -0.13 -0.69", "C 2.02 1.07 0.07", "C 1.58 0.69 1.38", "H 1.21 -1.33 2.29", "H 1.71 -2.81 -1.33", "H 2.91 -3.07 -0.07", "H 1.20 -3.29 0.29", "H 2.48 -0.19 -1.72", "H 2.23 2.07 -0.27", "H 1.37 1.37 2.19", "C -2.58 -1.46 0.70", "C -1.54 -1.41 -0.40", "C -1.72 0.95 -0.81", "C -1.83 0.92 0.63", "H -3.82 0.29 1.13", "H -2.62 -0.05 2.36", "H -2.25 -2.15 1.47", "H -3.53 -1.87 0.32", "H -1.20 -2.38 -0.75", "H -1.36 -0.50 -2.44", "H -1.67 1.85 -1.41", "H -1.74 1.88 1.12", "H -4.08 -1.06 -1.72", "H 0.57 1.55 -1.90", "O -1.18 -4.24 -2.36", "O -0.85 0.87 -4.52", "H 4.49 1.29 -2.19", "O 4.66 -1.21 -2.66", "O 1.50 -0.08 -4.15", "O -3.35 0.83 -3.69", "O 0.37 -2.45 -3.66", "O 0.75 2.08 -2.71", "O -2.21 -2.59 -4.09", "O 4.36 2.24 -2.27", "O -4.85 -0.83 -2.25", "Si -2.30 1.55 -4.67", "O -2.13 3.11 -4.29", "Si 0.66 1.31 -4.13", "H -0.93 -5.17 -2.31", "Si -0.89 -3.46 -3.76", "O 2.88 -2.24 -4.35", "H 5.54 -1.29 -2.27", "Si 1.41 -1.63 -4.59", "H 0.77 4.43 -2.25", "H -1.82 5.15 -2.38", "Si -4.59 -0.20 -3.72"]}, "run_times": ["the ground state of a slab in VASP, in PBEsol and then r²SCAN and then HSE06, with its answer to a field (140 atoms): 2,152 s on 16 vCPUs (AMD EPYC).", "a core hole of a slab in VASP, in PBEsol and then r²SCAN and then HSE06, 5 runs (140 atoms): 700 to 1,033 s each on 16 vCPUs (AMD EPYC)."]}